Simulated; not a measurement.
{"material": "IrO₂ on ZnO(0001)", "family": "contacts to zinc oxide and gallium oxide", "design": {"semiconductor": "ZnO", "face": "(0001)", "contact": "IrO2"}, "name": "IrO₂ on ZnO(0001)", "semiconductor": "ZnO", "semiconductor_face": "(0001)", "contact": "IrO2", "contact_structure": "rutile type", "contact_space_group": "P4_2/mnm", "spin": "none, so any magnetic order is left out", "terminating_element": null, "segregated_element": null, "method": "Periodic cells of alternating semiconductor and contact, each with two interfaces and its own orientation of the contact, which takes the strain. The learned potential PET-MAD chose each cell's endings and arrangement. Our DFT code then relaxed all but the semiconductor's middle in r²SCAN (PAW, 480 eV). A barrier joins r²SCAN's Fermi level to the bulk's HSE06 band edges through the electrostatic potential in that middle, with spin–orbit coupling in the valence edge. It is the named face's, and the interface energy is the mean of that face's and the opposite one's. The interface energy is against the bulk semiconductor and the strained contact, whose strain energy is the learned potential's, at the chemical potentials given, which are in the middle of any range that is left free, and against the pure element for any added atoms. That with no reservoir has each cell at the potentials that favour it least, of those that the two crystals allow. A relaxation has settled once its forces are under 0.12 eV/Å and the next step promises under 0.03 eV, or once they are under 0.35 eV/Å and two steps have gained under 0.03 eV.", "check_against_measurements": {"summary": "This method failed its comparison with measurements on such contacts. Against published electron barriers of 28 contacts on ZnO and β-Ga₂O₃, it was 0.57 eV off (root mean square), and 0.28 eV too low on average. The difference between two contacts was 0.75 eV off, which is worse than the 0.25 eV of predicting none, as it makes barriers vary with the metal far more than measured ones do. Compounds and interface energies are unchecked. That comparison came before the search was made to favour stoichiometric faces, and a rerun of most of its cases was still worse than predicting none. The calculated gaps of ZnO and β-Ga₂O₃ are only 2.50 and 4.19 eV, against a measured 3.35 (as quoted in Allen's thesis, University of Canterbury, 2008) and 4.88 (as quoted by Mock et al., Physical Review B 96, 245205, 2017), so hole barriers are probably too low. So these values are this method's, and aren't known to be a real contact's.", "properties": {}}, "notes": ["with one cell, the barrier is that of the arrangement found, and another search could give a different one", "on this polar face the barrier is rough, as the potential's slope in the semiconductor's middle is followed in a straight line to the face", "every interface is clean and at 0 K; the search lets the outer 3 to 4 Å of each crystal mix, which for a reactive metal can take up most or all of the contact, as that may be only 11 Å thick", "the search is short and can miss the lowest arrangement, and the barriers have no image lowering or band bending", "the k-mesh is shifted to leave out the zone's centre, so states at a band's very edge aren't sampled; a negative barrier means that the Fermi level lies in the band, and its size is rough", "VASP supplied the band edges' small steps from the k-mesh to the true extrema, and the spin–orbit shift", "the search could add or remove outer atoms, so the element that meets the contact needn't be the one that usually ends this face"], "caution": "Some of these results are doubtful; see the notes after them.", "electron_barrier_eV": 1.64, "hole_barrier_eV": 0.86, "hse06_band_gap_eV": 2.5, "interface_energy_J_per_m2": 1.5, "interface_energy_with_no_reservoir_J_per_m2": 1.97, "values_are": "means over the cells", "cells_without_a_result": 0, "barrier_standard_error_eV": 0.27, "barrier_standard_error_is": "from the 0.27 eV by which such a contact's cells usually scatter", "chemical_potentials_against_the_elements_eV": {"Zn": -2.56, "O": -0.71, "Ir": -1.42}, "cells": [{"contact_face": "(101)", "contact_strains_percent": [2.2, -3.8], "area_angstrom2": 72.7, "formula": "Ir24O124Zn70", "electron_barrier_eV": 1.64, "hole_barrier_eV": 0.86, "interface_energy_J_per_m2": 1.5, "rough_electron_barrier_at_the_opposite_face_eV": 0.54, "k_mesh": [6, 2, 1], "largest_force_eV_per_angstrom": 0.115, "relaxation_settled": true, "thickest_mixed_layer_angstrom": 0.0, "contact_atoms": 84, "contact_atoms_over_3.6_angstrom_from_the_semiconductors": 43, "structure_from_the_learned_potential": {"lattice_angstrom": [[0.0, 5.61, 0.0], [-12.955, 0.0, 0.0], [5.376, -0.235, 34.146]], "species": ["O", "O", "O", "O", "O", "O", "Ir", "Ir", "Ir", "Ir", "Ir", "Ir", "O", "O", "O", "O", "O", "O", "O", "O", "O", "O", "O", "O", "Zn", "Zn", "Zn", "Zn", "Zn", "Zn", "O", "O", "O", "O", "O", "O", "O", "O", "Zn", "Zn", "Zn", "Zn", "Zn", "Zn", "Zn", "Zn", "O", "O", "O", "O", "O", "O", "O", "O", "Zn", "Zn", "Zn", "Zn", "Zn", "Zn", "Zn", "Zn", "O", "O", "O", "O", "O", "O", "O", "O", "Zn", "Zn", "Zn", "Zn", "Zn", "Zn", "Zn", "Zn", "O", "O", "O", "O", "O", "O", "O", "O", "Zn", "Zn", "Zn", "Zn", "Zn", "Zn", "Zn", "Zn", "O", "O", "O", "O", "O", "O", "O", "O", "Zn", "Zn", "Zn", "Zn", "Zn", "Zn", "Zn", "Zn", "O", "O", "O", "O", "O", "O", "O", "O", "Zn", "Zn", "Zn", "Zn", "Zn", "Zn", "Zn", "Zn", "O", "O", "O", "O", "O", "O", "O", "O", "Zn", "Zn", "Zn", "Zn", "Zn", "Zn", "Zn", "Zn", "O", "O", "O", "O", "O", "O", "O", "O", "Zn", "Zn", "Zn", "Zn", "Zn", "Zn", "Zn", "Zn", "O", "O", "O", "O", "O", "O", "O", "O", "O", "O", "O", "O", "Ir", "Ir", "Ir", "Ir", "Ir", "Ir", "O", "O", "O", "O", "O", "O", "O", "O", "O", "O", "O", "O", "Ir", "Ir", "Ir", "Ir", "Ir", "Ir", "O", "O", "O", "O", "O", "O", "O", "O", "O", "O", "O", "O", "Ir", "Ir", "Ir", "Ir", "Ir", "Ir", "O", "O", "O", "O", "O", "O"], "cartesian_positions_angstrom": [[-6.076, 4.811, -13.273], [-1.72, 4.815, -13.269], [-2.007, 2.005, -13.278], [-6.364, 2.012, -13.261], [-10.391, 4.816, -13.23], [-10.658, 2.009, -13.233], [-2.968, 3.526, -12.455], [-5.112, 0.722, -12.452], [-7.313, 3.528, -12.392], [-0.772, 0.72, -12.397], [-11.615, 3.508, -12.366], [-9.431, 0.704, -12.362], [-3.957, 5.001, -11.643], [-4.126, 2.201, -11.642], [-8.307, 4.975, -11.549], [-12.739, 2.17, -11.55], [-8.402, 2.16, -11.517], [-12.644, 4.96, -11.521], [-1.672, 0.648, -10.703], [-6.416, 3.454, -10.697], [-10.734, 3.386, -10.664], [-10.314, 0.581, -10.662], [-5.892, 0.619, -10.695], [-2.187, 3.422, -10.7], [-5.064, 4.59, -10.032], [-3.018, 1.788, -10.033], [-7.146, 1.818, -9.953], [-0.943, 4.627, -9.951], [-9.522, 4.589, -9.807], [-11.525, 1.786, -9.807], [-12.789, 1.917, -8.252], [-8.261, 4.72, -8.251], [-3.229, 1.79, -8.132], [-4.863, 4.594, -8.129], [-6.615, 1.838, -8.079], [-1.479, 4.646, -8.079], [-11.252, 4.798, -8.097], [-9.8, 1.993, -8.095], [-1.522, 2.732, -7.579], [-6.573, 5.534, -7.58], [-4.91, 2.686, -7.535], [-3.186, 5.493, -7.535], [-8.206, 2.892, -7.492], [-12.844, 0.091, -7.491], [-9.738, 0.205, -7.413], [-11.314, 3.011, -7.412], [-9.696, 0.044, -5.458], [-11.354, 2.849, -5.458], [-6.471, -0.026, -5.59], [-8.085, 2.831, -5.517], [-3.239, -0.038, -5.557], [-4.858, 2.766, -5.558], [-0.01, 0.027, -5.517], [-1.625, 2.78, -5.589], [-11.334, 4.728, -4.889], [-0.01, 1.886, -4.892], [-8.086, 4.69, -4.892], [-9.717, 1.923, -4.889], [-4.864, 4.641, -4.925], [-6.487, 1.842, -4.924], [-1.609, 4.648, -4.924], [-3.232, 1.837, -4.924], [-11.336, 4.675, -2.929], [0.0, 1.87, -2.929], [-8.097, 4.675, -2.929], [-9.716, 1.87, -2.929], [-4.858, 4.675, -2.929], [-6.478, 1.87, -2.929], [-1.619, 4.675, -2.929], [-3.239, 1.87, -2.929], [-9.716, 0.0, -2.296], [-11.336, 2.805, -2.296], [-6.478, 0.0, -2.296], [-8.097, 2.805, -2.296], [-3.239, 0.0, -2.296], [-4.858, 2.805, -2.296], [0.0, 0.0, -2.296], [-1.619, 2.805, -2.296], [-9.716, 0.0, -0.316], [-11.336, 2.805, -0.316], [-6.478, 0.0, -0.316], [-8.097, 2.805, -0.316], [-3.239, 0.0, -0.316], [-4.858, 2.805, -0.316], [0.0, 0.0, -0.316], [-1.619, 2.805, -0.316], [-11.336, 4.675, 0.316], [0.0, 1.87, 0.316], [-8.097, 4.675, 0.316], [-9.716, 1.87, 0.316], [-4.858, 4.675, 0.316], [-6.478, 1.87, 0.316], [-1.619, 4.675, 0.316], [-3.239, 1.87, 0.316], [-11.336, 4.675, 2.296], [0.0, 1.87, 2.296], [-8.097, 4.675, 2.296], [-9.716, 1.87, 2.296], [-4.858, 4.675, 2.296], [-6.478, 1.87, 2.296], [-1.619, 4.675, 2.296], [-3.239, 1.87, 2.296], [-9.716, 0.0, 2.929], [-11.336, 2.805, 2.929], [-6.478, 0.0, 2.929], [-8.097, 2.805, 2.929], [-3.239, 0.0, 2.929], [-4.858, 2.805, 2.929], [0.0, 0.0, 2.929], [-1.619, 2.805, 2.929], [-9.716, -0.004, 4.892], [-11.333, 2.808, 4.899], [-6.479, 0.006, 4.898], [-8.094, 2.811, 4.898], [-3.242, 0.004, 4.899], [-4.857, 2.802, 4.892], [0.003, -0.008, 4.897], [-1.623, 2.797, 4.896], [-11.329, 4.678, 5.559], [0.002, 1.864, 5.535], [-8.098, 4.68, 5.557], [-9.71, 1.862, 5.539], [-4.864, 4.667, 5.542], [-6.476, 1.875, 5.556], [-1.623, 4.669, 5.535], [-3.247, 1.873, 5.562], [-9.707, 1.846, 7.492], [-4.863, 4.651, 7.496], [-12.943, 1.852, 7.494], [-1.63, 4.656, 7.493], [-6.474, 1.889, 7.514], [-8.095, 4.695, 7.514], [-11.325, 4.686, 7.524], [-3.247, 1.882, 7.526], [-11.318, 2.796, 8.13], [-3.255, -0.008, 8.135], [-1.6, 2.789, 8.16], [-0.02, 5.592, 8.156], [-6.461, 0.012, 8.168], [-8.111, 2.816, 8.162], [-9.704, 0.001, 8.229], [-4.871, 2.806, 8.232], [-3.275, 0.001, 10.067], [-11.288, 2.8, 10.063], [-6.378, 0.054, 10.092], [-8.189, 2.858, 10.085], [-1.506, 2.75, 10.112], [-0.107, 5.554, 10.107], [-9.716, 0.011, 10.204], [-4.861, 2.818, 10.207], [-12.857, 1.842, 10.813], [-11.383, 4.741, 10.812], [-3.188, 1.943, 10.818], [-1.707, 4.65, 10.828], [-9.714, 1.891, 10.873], [-4.846, 4.698, 10.877], [-8.019, 4.741, 10.901], [-6.554, 1.936, 10.912], [-7.572, 0.722, 12.185], [-7.044, 3.525, 12.193], [-2.847, 3.623, 12.226], [-11.761, 0.816, 12.235], [-11.675, 3.615, 12.406], [-2.937, 0.808, 12.414], [-5.001, 4.897, 12.995], [-9.611, 2.084, 12.997], [-0.757, 4.906, 13.038], [-0.916, 2.096, 13.051], [-9.358, 4.85, 13.078], [-5.256, 2.045, 13.077], [-6.167, 3.597, 13.825], [-8.436, 0.789, 13.825], [-12.731, 0.785, 13.839], [-1.888, 3.592, 13.841], [-10.55, 3.594, 13.848], [-4.063, 0.796, 13.852], [-7.474, 2.345, 14.681], [-7.127, 5.152, 14.683], [-3.14, 2.324, 14.732], [-11.478, 5.124, 14.724], [-11.778, 2.301, 14.735], [-2.843, 5.11, 14.738], [-9.266, 0.957, 15.651], [-0.643, 0.943, 15.649], [-4.958, 0.965, 15.648], [-9.652, 3.755, 15.643], [-1.032, 3.75, 15.653], [-5.336, 3.769, 15.653], [-10.543, 5.346, 16.488], [-1.92, 5.344, 16.501], [-6.227, 5.357, 16.486], [-12.708, 2.534, 16.493], [-4.068, 2.551, 16.502], [-8.367, 2.547, 16.482], [-11.418, 1.32, 17.324], [-2.799, 1.32, 17.341], [-7.092, 1.33, 17.332], [-11.831, 4.126, 17.321], [-3.194, 4.13, 17.351], [-7.496, 4.13, 17.325], [-9.234, 2.755, 18.262], [-0.639, 2.756, 18.267], [-4.948, 2.769, 18.278], [-9.654, 5.557, 18.26], [-1.048, 5.565, 18.275], [-5.354, 5.568, 18.274], [-10.522, 1.541, 19.087], [-1.918, 1.546, 19.117], [-6.212, 1.548, 19.12], [-12.718, 4.347, 19.092], [-4.084, 4.355, 19.127], [-8.371, 4.348, 19.106], [-11.405, 3.145, 19.901], [-2.809, 3.135, 19.963], [-7.095, 3.139, 19.968], [-11.831, 0.34, 19.904], [-3.197, 0.335, 19.974], [-7.484, 0.326, 19.955]]}, "structure_relaxed_in_r2scan": {"lattice_angstrom": [[0.0, 5.61, 0.0], [-12.955, 0.0, 0.0], [5.375, -0.256, 34.149]], "species": ["O", "O", "O", "O", "O", "O", "Ir", "Ir", "Ir", "Ir", "Ir", "Ir", "O", "O", "O", "O", "O", "O", "O", "O", "O", "O", "O", "O", "Zn", "Zn", "Zn", "Zn", "Zn", "Zn", "O", "O", "O", "O", "O", "O", "O", "O", "Zn", "Zn", "Zn", "Zn", "Zn", "Zn", "Zn", "Zn", "O", "O", "O", "O", "O", "O", "O", "O", "Zn", "Zn", "Zn", "Zn", "Zn", "Zn", "Zn", "Zn", "O", "O", "O", "O", "O", "O", "O", "O", "Zn", "Zn", "Zn", "Zn", "Zn", "Zn", "Zn", "Zn", "O", "O", "O", "O", "O", "O", "O", "O", "Zn", "Zn", "Zn", "Zn", "Zn", "Zn", "Zn", "Zn", "O", "O", "O", "O", "O", "O", "O", "O", "Zn", "Zn", "Zn", "Zn", "Zn", "Zn", "Zn", "Zn", "O", "O", "O", "O", "O", "O", "O", "O", "Zn", "Zn", "Zn", "Zn", "Zn", "Zn", "Zn", "Zn", "O", "O", "O", "O", "O", "O", "O", "O", "Zn", "Zn", "Zn", "Zn", "Zn", "Zn", "Zn", "Zn", "O", "O", "O", "O", "O", "O", "O", "O", "Zn", "Zn", "Zn", "Zn", "Zn", "Zn", "Zn", "Zn", "O", "O", "O", "O", "O", "O", "O", "O", "O", "O", "O", "O", "Ir", "Ir", "Ir", "Ir", "Ir", "Ir", "O", "O", "O", "O", "O", "O", "O", "O", "O", "O", "O", "O", "Ir", "Ir", "Ir", "Ir", "Ir", "Ir", "O", "O", "O", "O", "O", "O", "O", "O", "O", "O", "O", "O", "Ir", "Ir", "Ir", "Ir", "Ir", "Ir", "O", "O", "O", "O", "O", "O"], "cartesian_positions_angstrom": [[-6.061, 4.793, -13.308], [-1.713, 4.796, -13.298], [-2.023, 1.987, -13.313], [-6.372, 1.996, -13.292], [-10.378, 4.789, -13.261], [-10.67, 1.981, -13.263], [-2.982, 3.52, -12.477], [-5.102, 0.717, -12.474], [-7.32, 3.522, -12.419], [-0.766, 0.714, -12.424], [-11.629, 3.493, -12.391], [-9.418, 0.69, -12.39], [-3.947, 4.998, -11.672], [-4.138, 2.193, -11.671], [-8.293, 4.967, -11.599], [-12.753, 2.16, -11.601], [-8.406, 2.145, -11.557], [-12.638, 4.948, -11.56], [-1.685, 0.635, -10.721], [-6.401, 3.441, -10.718], [-10.712, 3.366, -10.693], [-10.336, 0.562, -10.694], [-5.906, 0.612, -10.713], [-2.177, 3.415, -10.716], [-5.082, 4.599, -10.032], [-3.001, 1.794, -10.033], [-7.134, 1.824, -9.958], [-0.955, 4.63, -9.957], [-9.61, 4.605, -9.751], [-11.436, 1.801, -9.748], [-12.777, 1.926, -8.253], [-8.274, 4.729, -8.254], [-3.231, 1.796, -8.136], [-4.862, 4.6, -8.135], [-6.627, 1.843, -8.083], [-1.468, 4.65, -8.083], [-11.227, 4.807, -8.128], [-9.825, 2.002, -8.128], [-1.519, 2.735, -7.575], [-6.575, 5.538, -7.576], [-4.913, 2.692, -7.532], [-3.181, 5.498, -7.531], [-8.217, 2.901, -7.494], [-12.833, 0.098, -7.493], [-9.727, 0.227, -7.385], [-11.324, 3.034, -7.384], [-9.697, 0.044, -5.454], [-11.354, 2.849, -5.454], [-6.474, -0.026, -5.595], [-8.093, 2.829, -5.529], [-3.235, -0.038, -5.562], [-4.861, 2.767, -5.562], [-0.003, 0.025, -5.529], [-1.622, 2.78, -5.594], [-11.336, 4.732, -4.873], [-0.016, 1.884, -4.882], [-8.08, 4.688, -4.883], [-9.715, 1.927, -4.873], [-4.862, 4.644, -4.917], [-6.488, 1.843, -4.916], [-1.608, 4.649, -4.916], [-3.234, 1.84, -4.917], [-11.336, 4.675, -2.929], [0.0, 1.87, -2.929], [-8.097, 4.675, -2.929], [-9.716, 1.87, -2.929], [-4.858, 4.675, -2.929], [-6.478, 1.87, -2.929], [-1.619, 4.675, -2.929], [-3.239, 1.87, -2.929], [-9.716, 0.0, -2.296], [-11.336, 2.805, -2.296], [-6.478, 0.0, -2.296], [-8.097, 2.805, -2.296], [-3.239, 0.0, -2.296], [-4.858, 2.805, -2.296], [0.0, 0.0, -2.296], [-1.619, 2.805, -2.296], [-9.716, 0.0, -0.316], [-11.336, 2.805, -0.316], [-6.478, 0.0, -0.316], [-8.097, 2.805, -0.316], [-3.239, 0.0, -0.316], [-4.858, 2.805, -0.316], [0.0, 0.0, -0.316], [-1.619, 2.805, -0.316], [-11.336, 4.675, 0.316], [0.0, 1.87, 0.316], [-8.097, 4.675, 0.316], [-9.716, 1.87, 0.316], [-4.858, 4.675, 0.316], [-6.478, 1.87, 0.316], [-1.619, 4.675, 0.316], [-3.239, 1.87, 0.316], [-11.336, 4.675, 2.296], [0.0, 1.87, 2.296], [-8.097, 4.675, 2.296], [-9.716, 1.87, 2.296], [-4.858, 4.675, 2.296], [-6.478, 1.87, 2.296], [-1.619, 4.675, 2.296], [-3.239, 1.87, 2.296], [-9.716, 0.0, 2.929], [-11.336, 2.805, 2.929], [-6.478, 0.0, 2.929], [-8.097, 2.805, 2.929], [-3.239, 0.0, 2.929], [-4.858, 2.805, 2.929], [0.0, 0.0, 2.929], [-1.619, 2.805, 2.929], [-9.714, -0.004, 4.899], [-11.331, 2.808, 4.909], [-6.479, 0.005, 4.907], [-8.094, 2.81, 4.907], [-3.244, 0.004, 4.909], [-4.859, 2.802, 4.899], [0.003, -0.008, 4.905], [-1.622, 2.796, 4.905], [-11.326, 4.68, 5.55], [0.004, 1.866, 5.525], [-8.097, 4.68, 5.553], [-9.708, 1.861, 5.535], [-4.866, 4.666, 5.538], [-6.476, 1.874, 5.552], [-1.625, 4.67, 5.524], [-3.249, 1.875, 5.552], [-9.708, 1.846, 7.504], [-4.865, 4.651, 7.507], [-12.942, 1.861, 7.5], [-1.633, 4.665, 7.498], [-6.473, 1.89, 7.525], [-8.098, 4.696, 7.525], [-11.323, 4.695, 7.529], [-3.251, 1.891, 7.531], [-11.312, 2.808, 8.11], [-3.26, 0.004, 8.112], [-1.601, 2.795, 8.136], [-0.018, 5.599, 8.132], [-6.463, 0.014, 8.159], [-8.108, 2.819, 8.153], [-9.701, 0.002, 8.227], [-4.874, 2.808, 8.23], [-3.279, 0.033, 10.059], [-11.289, 2.833, 10.056], [-6.381, 0.063, 10.094], [-8.19, 2.869, 10.087], [-1.509, 2.762, 10.103], [-0.109, 5.566, 10.098], [-9.718, 0.007, 10.224], [-4.861, 2.814, 10.226], [-12.852, 1.847, 10.76], [-11.4, 4.744, 10.807], [-3.177, 1.944, 10.814], [-1.719, 4.653, 10.768], [-9.725, 1.9, 10.848], [-4.84, 4.706, 10.853], [-8.026, 4.74, 10.905], [-6.55, 1.935, 10.911], [-7.552, 0.724, 12.195], [-7.056, 3.525, 12.202], [-2.859, 3.652, 12.22], [-11.749, 0.848, 12.226], [-11.691, 3.611, 12.415], [-2.919, 0.806, 12.421], [-4.992, 4.904, 13.01], [-9.615, 2.094, 13.008], [-0.742, 4.924, 13.073], [-0.922, 2.118, 13.08], [-9.322, 4.837, 13.103], [-5.282, 2.038, 13.099], [-6.173, 3.604, 13.832], [-8.429, 0.796, 13.83], [-12.726, 0.796, 13.834], [-1.891, 3.602, 13.836], [-10.548, 3.61, 13.834], [-4.062, 0.81, 13.838], [-7.478, 2.353, 14.685], [-7.123, 5.159, 14.69], [-3.157, 2.345, 14.719], [-11.457, 5.146, 14.71], [-11.774, 2.315, 14.736], [-2.845, 5.12, 14.74], [-9.265, 0.965, 15.651], [-0.643, 0.952, 15.655], [-4.962, 0.974, 15.645], [-9.646, 3.766, 15.64], [-1.027, 3.76, 15.659], [-5.334, 3.778, 15.652], [-10.535, 5.348, 16.473], [-1.914, 5.345, 16.489], [-6.22, 5.354, 16.477], [-12.713, 2.536, 16.481], [-4.075, 2.552, 16.487], [-8.376, 2.546, 16.472], [-11.423, 1.317, 17.301], [-2.804, 1.312, 17.314], [-7.097, 1.321, 17.314], [-11.825, 4.118, 17.297], [-3.191, 4.126, 17.327], [-7.494, 4.12, 17.305], [-9.248, 2.742, 18.255], [-0.648, 2.744, 18.26], [-4.952, 2.751, 18.272], [-9.649, 5.545, 18.253], [-1.036, 5.554, 18.267], [-5.344, 5.552, 18.267], [-10.531, 1.514, 19.071], [-1.923, 1.52, 19.1], [-6.217, 1.519, 19.105], [-12.714, 4.32, 19.075], [-4.078, 4.326, 19.11], [-8.37, 4.322, 19.092], [-11.417, 3.104, 19.862], [-2.816, 3.095, 19.922], [-7.105, 3.096, 19.926], [-11.826, 0.3, 19.866], [-3.189, 0.294, 19.93], [-7.481, 0.288, 19.913]]}}], "notes_on_the_results": {"notes": ["at hole barriers under 0.90 eV the Fermi level is inside r²SCAN's own valence band, whose holes may hold the barrier up", "the search could add or remove atoms at the chemical potentials given, as if from a reservoir, and the interface energy includes what that gained; had the two crystals been their only source, with pure elements left over, the same cells would give 1.97 J/m², or less if those elements reacted in turn"]}, "run_times": ["structure search with the learned potential PET-MAD (218 atoms): 795 s on 16 vCPUs (Intel Xeon).", "r²SCAN relaxation in our DFT code (218 atoms): 332 s on 16 vCPUs (Intel Xeon).", "r²SCAN single point in our DFT code (218 atoms): 1,170 s on 16 vCPUs (Intel Xeon)."]}